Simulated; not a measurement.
{"formula": "LiGdCl4", "space_group": "I4_1/a", "property": "magnetic ordering temperature, exchange couplings and magnons", "method": {"name": "r²SCAN fit to collinear orders' energies, with a classical Monte Carlo", "program": "The DFT code and UppASD 6.0.2", "known_error": "Our tests had too few crystals with such spins to give its error."}, "notes": ["These values belong to the calculated collinear order, which may well not be the real one, and another order would have others.", "The couplings are from the energies of collinear orders, with the relaxed crystal held. 12 runs were made, in cells of up to 24 atoms. The k-meshes have 16 to 32 points.", "The Curie–Weiss temperature is much rougher than an ordering temperature, and can have the wrong sign where couplings compete.", "A coupling's neighbours are the number of such pairs that an atom of its first site has, on average.", "With the same couplings, quantum spins S would have mean-field and Curie–Weiss temperatures (S + 1)/S times as large as these classical ones.", "The model leaves out the spins' dipolar energy, which matters where they order at a few kelvin.", "The remaining notes are on the crystal's structure and ground state.", "The gap of a halide in r²SCAN is typically 25 to 35% too narrow, by our tests.", "r²SCAN can choose the wrong magnetic order, or give one to a crystal that really has none."], "caution": "The crystal's structure or ground state is in some doubt; see the notes after the results.", "structure": {"origin_choice": 2, "cell": {"a": 6.465, "c": 13.201}, "sites": [["Li", "4a", 0, 0.25, 0.125], ["Gd", "4b", 0, 0.25, 0.625], ["Cl", "16f", 0.1702, 0.0322, 0.7952]], "relaxed_in": "r²SCAN", "starting_structure": "a measured one from the Crystallography Open Database"}, "values": {"curie_temperature_K": 1.7, "mean_field_temperature_K": 2.6, "curie_weiss_temperature_K": 2.6, "model_keeps_the_order": true, "magnon_bandwidth_meV": 0.37, "spin_wave_stiffness_meV_Å2": 0.7, "exchange_stiffness_pJ_per_m": 0.01, "mean_spins_with_what_they_induce_μB": {"Gd": 7.0}, "chief_couplings": [{"pair": "Gd–Gd", "distance_Å": 4.62, "neighbours": 4, "J_meV": 0.16}, {"pair": "Gd–Gd", "distance_Å": 6.47, "neighbours": 4, "J_meV": 0.0}, {"pair": "Gd–Gd", "distance_Å": 7.95, "neighbours": 4, "J_meV": 0.0}, {"pair": "Gd–Gd", "distance_Å": 8.03, "neighbours": 8, "J_meV": 0.0}, {"pair": "Gd–Gd", "distance_Å": 9.14, "neighbours": 4, "J_meV": 0.0}]}, "ground_state": {"method": "r²SCAN", "program": "dft", "energy_above_hull_meV_per_atom": 1, "magnetic_order": "ferromagnetic", "kind_of_order_is_decided_in_this_method": false}, "notes_on_the_results": {"notes": ["They are fitted to E = −Σ J e·e over pairs of unit vectors, so a positive J favours parallel spins. There are 5 couplings, out to 9.1 Å, which take in those of longer bonds. The fit has no separate term for one bond within that reach. The fit misses the energies by 0.00 meV per spin, where those energies span 0.65 meV per spin.", "All of one atom's couplings add up to: Gd +0.68 meV.", "In the model this order is stable against every small turn, so no spiral, canting or other order lies lower.", "The magnons are from linear spin-wave theory without anisotropy. Their stiffness is the geometric mean of three principal values that run from 0.55 to 1.1 meV Å².", "The remaining notes are on the crystal's structure and ground state.", "Learned potentials relaxed some other structures of this formula and put them higher, and DFT didn't calculate them, so one may still be lower.", "The magnetic order is undecided, since the lowest states are too close to rank with confidence."]}, "run_times": {"this_property": ["r²SCAN single point, 7 runs (spin-polarised): from 8 s (12 atoms, 32 k-points) to 44 s (24 atoms, 16 k-points) on 4 vCPUs (AMD EPYC), summing to 2.5 min.", "r²SCAN single point, 5 runs (24 atoms, spin-polarised): from 7 s (16 k-points) to 21 s (18 k-points) on 16 vCPUs (AMD EPYC), summing to 58 s.", "UppASD, classical Heisenberg Monte Carlo temperature scan with the model's ground state and spin waves (2 spins and 24 couplings per cell, supercells of some thousands of spins): 20 s on 16 vCPUs (AMD EPYC).", "Together these used 31 vCPU-minutes."]}}